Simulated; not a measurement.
{"material": "amorphous SiO₂/largely crystalline HfO₂ with an oxide layer of 50% Lu and 50% P", "family": "dipole layers between amorphous silica and largely crystalline hafnia", "design": {"dopant": "P", "codopant": "Lu", "share": 50}, "added_cations_1e14_per_cm2": {"Lu": 3.63, "P": 3.63}, "method": "Learned potentials made this structure. NEP89 quenched the two films, and PET-MAD relaxed them, and then, with every mass set to 25 u, melted the middle of the stack at 5000 K, held it at 3200 K for 4.5 ps, cooled it to 1400 K in 9 ps and then to 100 K, and relaxed it. r²SCAN at 500 eV (PAW, Γ point, dipole correction) then relaxed it for up to 12 steps, towards 0.12 eV/Å. Atoms tagged 0 stayed where the potentials put them, and those tagged 2 moved as one body. The undoped stacks' and crystalline oxides' values were calculated beforehand in the DFT code, with the same PAW files. A threshold shift is the vacuum step of a blank, which is the same stack with a layer of HfO₂, less this stack's. In trials with P alone, no chain of bonds joined the silica to the hafnia in 3 of 16 cells. The shift of such a cell is that of two separate faces with the oxide between them, and not of a bonded gate stack.", "check_against_measurements": "This method missed its check: for six elements, differences between mean shifts were 0.32 V off, where 0.25 was allowed and predicting no change gives 0.44. That supports a large change's direction, and not its size. The other quantities are unchecked. No measured shift was compared for Lu. No measured shift was compared for P.", "limits": "There is no silicon channel, gate metal or fixed charge, and the layer was put at the interface by hand. The potentials have no explicit long-range electrostatics. PET-MAD's energies favour large dipoles more than r²SCAN's do, so it probably exaggerates differences between layers. The slab's free faces can set its gap. The melt's height is fixed by an assumed volume for each oxide, which the added thickness mostly repeats.", "note": "This is one small glass. Its step scatters from glass to glass by 0.6 to 1.2 V, depending on the layer, so only the mean of many is a prediction. A state's shares are as the DFT code divides it among the atoms, and another division would give other shares.", "zero_of_the_shifts": "The blank only adds HfO₂ to HfO₂, which should shift nothing, yet its vacuum step lies 0.26 ± 0.05 V from that of the stack with no layer, for an unknown cause. So the zero of these shifts is unsure by about that much, and those from the blank were mostly more negative than the measured ones.", "threshold_shift_of_all_cells_V": {"mean": -0.295, "standard_error": 0.094, "cells": 126, "mean_from_the_stack_with_no_layer": -0.034}, "r2SCAN": {"vacuum_step_hafnia_less_silica_eV": -1.974, "slab_gap_eV": 3.774, "highest_filled_state_shares": {"O": 0.83, "Si": 0.04, "Hf": 0.0, "Lu": 0.13, "P": 0.0}, "lowest_empty_state_shares": {"O": 0.4, "Si": 0.0, "Hf": 0.6, "Lu": 0.0, "P": 0.0}, "threshold_shift_V": 0.425, "largest_force_left_eV_per_angstrom": 0.047, "dopants": {"Lu": {"effective_coordination_number": 5.28, "oxygen_bond_angstrom": 2.211, "share_of_its_oxygens_on_Si": 0.37, "share_of_its_oxygens_on_Hf": 0.37}, "P": {"effective_coordination_number": 3.93, "oxygen_bond_angstrom": 1.537, "share_of_its_oxygens_on_Si": 0.12, "share_of_its_oxygens_on_Hf": 0.5}}, "Si_O_Si_bridges": 43, "oxygens_on_one_Si": 10, "O_O_bonds": 0}, "structure_from_the_learned_potentials": {"cell_angstrom": [10.5, 10.5, 30.0], "elements": "O O Si O O O O O O O Si O O O Si Si O O Si Si O O Si Si O O Si O Si Si O Si Si Si Si Si O Si Si O Si O Si O O O O O Si O O O O O O Si O O O O O O O Si O O Si O O O O O Hf O O Hf O O O O O Hf Hf Hf O Hf O O O O Hf O O O Hf O O Hf Hf O O O O O O O Hf O O O Hf Hf Hf O O O O O O O O Hf O O O Hf Hf Hf O Hf O Hf O O Hf O O O O Hf Hf Hf O O O Lu O P O O O O Lu P O O O O O O O Lu Lu P O O P O", "tags": "010111010010110100001001011111000111000000000101000011110111110111111000211212212211112222212211112211211212211121122121221121121222211211221221111111111111111111111111", "positions_angstrom": [[8.918, 8.432, 8.481], [3.323, 10.187, 12.391], [9.775, 1.052, 7.248], [7.721, 10.056, 10.2], [9.595, 8.548, 11.16], [5.546, 0.705, 11.185], [4.837, 8.443, 8.079], [9.711, 7.029, 13.378], [6.283, 1.078, 8.695], [0.777, 1.049, 6.66], [5.975, 7.333, 11.212], [5.702, 6.305, 5.651], [1.128, 10.384, 10.788], [4.938, 6.731, 10.1], [7.134, 6.383, 6.523], [1.713, 10.135, 12.296], [3.78, 4.45, 5.396], [2.109, 9.531, 5.536], [1.842, 8.138, 6.377], [5.511, 2.351, 8.05], [5.369, 8.702, 11.774], [2.535, 3.349, 7.35], [4.111, 5.93, 6.047], [7.984, 3.738, 10.519], [6.579, 3.515, 7.827], [1.056, 8.777, 12.84], [0.559, 1.217, 10.042], [1.57, 5.362, 12.153], [9.955, 8.501, 12.747], [8.451, 8.639, 10.026], [4.159, 5.885, 7.671], [8.142, 3.76, 7.549], [2.794, 3.078, 8.919], [0.929, 2.292, 12.696], [2.642, 4.35, 11.592], [0.099, 6.156, 17.891], [8.94, 2.442, 6.948], [2.239, 0.499, 6.234], [9.228, 8.556, 6.891], [8.087, 7.658, 6.121], [5.133, 6.892, 8.514], [8.111, 5.044, 6.524], [3.501, 2.99, 6.085], [4.367, 2.756, 9.118], [4.866, 2.257, 6.575], [0.054, 2.133, 11.286], [2.849, 6.98, 5.728], [6.443, 4.262, 10.806], [3.508, 9.333, 8.409], [3.264, 0.193, 7.515], [6.653, 6.576, 8.066], [2.259, 8.384, 7.946], [7.382, 7.514, 10.468], [9.344, 6.43, 16.878], [0.027, 7.606, 18.667], [4.499, 9.979, 11.319], [0.204, 7.961, 6.434], [2.523, 4.288, 9.952], [7.764, 2.121, 10.636], [6.15, 6.301, 12.443], [3.085, 4.91, 18.708], [1.176, 0.797, 13.304], [8.663, 4.085, 9.06], [6.843, 0.886, 10.209], [3.687, 9.734, 9.937], [8.874, 4.412, 11.615], [5.747, 4.739, 12.182], [1.831, 1.86, 9.309], [6.245, 3.932, 13.543], [9.102, 10.183, 6.639], [2.8, 1.732, 5.303], [9.939, 0.973, 8.868], [10.294, 7.983, 24.27], [5.186, 5.332, 21.011], [8.998, 0.042, 21.059], [6.793, 2.735, 24.273], [4.164, 1.824, 18.184], [1.546, 4.028, 24.645], [3.294, 1.26, 22.883], [7.001, 6.825, 18.593], [10.292, 9.234, 22.687], [3.294, 2.734, 24.271], [5.576, 10.0, 19.266], [8.594, 8.126, 18.134], [3.533, 9.739, 19.013], [6.151, 2.291, 17.512], [8.544, 1.589, 24.697], [3.294, 6.511, 22.885], [6.795, 6.51, 22.885], [8.542, 9.278, 24.645], [8.544, 5.398, 23.172], [7.504, 9.606, 19.03], [10.294, 6.512, 22.881], [1.542, 1.587, 24.695], [3.182, 1.278, 19.927], [8.548, 2.818, 20.5], [1.736, 10.415, 20.949], [0.029, 3.707, 20.422], [3.294, 7.984, 24.272], [5.043, 1.588, 24.696], [0.106, 0.876, 16.465], [10.22, 2.048, 18.778], [10.293, 1.261, 22.884], [1.443, 5.095, 21.118], [2.576, 3.709, 16.518], [5.044, 6.838, 24.697], [10.462, 8.957, 20.594], [6.793, 9.233, 22.688], [10.293, 3.985, 22.69], [6.407, 10.214, 14.864], [6.016, 5.701, 17.127], [6.96, 6.991, 20.655], [6.795, 7.983, 24.272], [1.571, 7.804, 20.777], [1.86, 2.777, 20.314], [5.039, 4.028, 24.646], [8.54, 4.03, 24.647], [6.471, 1.515, 19.528], [6.794, 1.261, 22.885], [5.238, 8.155, 20.304], [8.546, 6.837, 24.697], [5.044, 0.147, 23.172], [6.297, 4.058, 18.592], [4.65, 0.149, 21.007], [3.293, 3.984, 22.687], [3.292, 4.381, 20.619], [6.596, 3.582, 20.57], [1.542, 0.148, 23.17], [7.914, 1.438, 17.346], [5.043, 5.398, 23.173], [5.043, 9.278, 24.645], [8.542, 0.149, 23.172], [6.793, 3.983, 22.689], [6.554, 6.889, 15.808], [3.237, 8.768, 20.715], [1.542, 9.278, 24.643], [8.605, 9.011, 16.424], [7.958, 5.271, 20.949], [3.294, 9.232, 22.688], [10.294, 2.734, 24.273], [8.45, 1.022, 19.435], [1.543, 5.398, 23.173], [1.542, 6.838, 24.697], [10.144, 10.15, 18.69], [5.139, 1.728, 15.766], [2.929, 1.577, 16.408], [5.68, 10.348, 17.24], [0.332, 0.875, 17.956], [3.814, 10.236, 15.542], [8.723, 7.874, 20.494], [2.384, 2.839, 12.204], [7.92, 2.413, 14.63], [10.197, 5.012, 12.974], [2.797, 5.033, 17.208], [8.344, 4.955, 14.526], [9.042, 9.394, 13.77], [4.532, 2.812, 20.619], [4.034, 5.767, 16.661], [1.53, 5.945, 17.056], [0.248, 3.176, 13.81], [1.837, 0.924, 18.186], [8.415, 7.346, 15.025], [8.561, 0.406, 15.298], [5.268, 0.122, 15.746], [4.17, 4.637, 12.07], [10.381, 4.887, 18.862], [7.36, 3.807, 14.635], [6.594, 3.987, 16.054]]}, "structure_after_r2SCAN": {"cell_angstrom": [10.5, 10.5, 30.0], "elements": "O O Si O O O O O O O Si O O O Si Si O O Si Si O O Si Si O O Si O Si Si O Si Si Si Si Si O Si Si O Si O Si O O O O O Si O O O O O O Si O O O O O O O Si O O Si O O O O O Hf O O Hf O O O O O Hf Hf Hf O Hf O O O O Hf O O O Hf O O Hf Hf O O O O O O O Hf O O O Hf Hf Hf O O O O O O O O Hf O O O Hf Hf Hf O Hf O Hf O O Hf O O O O Hf Hf Hf O O O Lu O P O O O O Lu P O O O O O O O Lu Lu P O O P O", "tags": "010111010010110100001001011111000111000000000101000011110111110111111000211212212211112222212211112211211212211121122121221121121222211211221221111111111111111111111111", "positions_angstrom": [[8.918, 8.432, 8.481], [3.232, 10.11, 12.386], [9.775, 1.052, 7.248], [7.749, 10.104, 10.224], [9.633, 8.492, 11.092], [5.498, 0.692, 11.188], [4.837, 8.443, 8.079], [9.493, 7.072, 13.392], [6.283, 1.078, 8.695], [0.777, 1.049, 6.66], [5.957, 7.389, 11.181], [5.702, 6.305, 5.651], [1.06, 10.426, 10.873], [4.922, 6.764, 10.099], [7.134, 6.383, 6.523], [1.622, 10.168, 12.381], [3.78, 4.45, 5.396], [2.109, 9.531, 5.536], [1.842, 8.138, 6.377], [5.511, 2.351, 8.05], [5.331, 8.711, 11.803], [2.535, 3.349, 7.35], [4.111, 5.93, 6.047], [7.914, 3.781, 10.489], [6.579, 3.515, 7.827], [0.785, 8.955, 13.019], [0.546, 1.237, 10.047], [1.354, 5.407, 12.056], [9.734, 8.531, 12.719], [8.456, 8.674, 10.007], [4.159, 5.885, 7.671], [8.142, 3.76, 7.549], [2.794, 3.078, 8.919], [0.936, 2.408, 12.639], [2.507, 4.49, 11.48], [-0.762, 6.052, 17.427], [8.94, 2.442, 6.948], [2.239, 0.499, 6.234], [9.228, 8.556, 6.891], [8.087, 7.658, 6.121], [5.133, 6.892, 8.514], [8.111, 5.044, 6.524], [3.501, 2.99, 6.085], [4.367, 2.756, 9.118], [4.866, 2.257, 6.575], [0.032, 2.18, 11.282], [2.849, 6.98, 5.728], [6.371, 4.373, 10.646], [3.508, 9.333, 8.409], [3.264, 0.193, 7.515], [6.653, 6.576, 8.066], [2.259, 8.384, 7.946], [7.356, 7.578, 10.452], [8.474, 6.332, 16.442], [-0.848, 7.484, 18.228], [4.44, 9.974, 11.333], [0.204, 7.961, 6.434], [2.429, 4.338, 9.855], [7.665, 2.174, 10.664], [6.177, 6.324, 12.404], [2.184, 5.006, 18.324], [1.284, 0.96, 13.361], [8.663, 4.085, 9.06], [6.807, 0.897, 10.223], [3.657, 9.725, 9.942], [8.769, 4.435, 11.627], [5.593, 4.82, 11.984], [1.852, 1.848, 9.347], [5.886, 3.825, 13.241], [9.102, 10.183, 6.639], [2.8, 1.732, 5.303], [9.939, 0.973, 8.868], [9.34, 7.804, 23.791], [4.237, 5.162, 20.559], [8.06, -0.123, 20.586], [5.84, 2.557, 23.793], [3.256, 1.643, 17.696], [0.593, 3.85, 24.165], [2.34, 1.081, 22.404], [6.097, 6.678, 18.113], [9.339, 9.056, 22.207], [2.34, 2.555, 23.791], [4.639, 9.861, 18.767], [7.69, 7.98, 17.656], [2.607, 9.57, 18.508], [5.232, 2.127, 17.061], [7.59, 1.411, 24.217], [2.34, 6.332, 22.405], [5.841, 6.331, 22.405], [7.589, 9.1, 24.165], [7.591, 5.219, 22.692], [6.563, 9.44, 18.552], [9.341, 6.334, 22.401], [0.589, 1.409, 24.215], [2.253, 1.131, 19.377], [7.621, 2.674, 20.001], [0.78, 10.247, 20.454], [-0.897, 3.561, 19.901], [2.34, 7.805, 23.792], [4.09, 1.409, 24.217], [-0.831, 0.737, 15.97], [9.311, 1.894, 18.292], [9.34, 1.083, 22.405], [0.496, 4.916, 20.652], [1.735, 3.589, 16.267], [4.091, 6.659, 24.217], [9.559, 8.794, 20.114], [5.839, 9.055, 22.209], [9.339, 3.806, 22.211], [5.515, 10.176, 14.377], [5.186, 5.523, 16.668], [6.034, 6.856, 20.176], [5.842, 7.804, 23.792], [0.65, 7.643, 20.364], [0.937, 2.641, 19.765], [4.086, 3.85, 24.166], [7.587, 3.851, 24.167], [5.55, 1.35, 19.079], [5.84, 1.082, 22.405], [4.309, 7.998, 19.824], [7.593, 6.659, 24.217], [4.09, -0.031, 22.692], [5.326, 3.894, 18.144], [3.689, -0.021, 20.518], [2.34, 3.805, 22.207], [2.359, 4.216, 20.148], [5.655, 3.41, 20.096], [0.589, -0.03, 22.69], [7.006, 1.272, 16.913], [4.09, 5.22, 22.693], [4.09, 9.099, 24.165], [7.589, -0.03, 22.692], [5.84, 3.804, 22.209], [5.763, 6.612, 15.299], [2.317, 8.613, 20.218], [0.588, 9.1, 24.163], [7.611, 8.811, 15.925], [7.01, 5.121, 20.481], [2.34, 9.054, 22.208], [9.34, 2.555, 23.793], [7.53, 0.864, 18.963], [0.589, 5.22, 22.693], [0.589, 6.659, 24.217], [9.215, 10.002, 18.176], [4.22, 1.649, 15.272], [1.906, 1.491, 15.723], [4.817, 10.268, 16.75], [-0.586, 0.731, 17.458], [2.936, 10.091, 15.121], [7.798, 7.72, 20.006], [2.37, 2.98, 12.135], [7.512, 2.314, 14.323], [10.045, 5.051, 13.037], [1.946, 4.972, 16.812], [7.92, 4.831, 14.328], [8.559, 9.407, 13.415], [3.59, 2.648, 20.128], [3.196, 5.632, 16.206], [0.661, 5.856, 16.562], [0.271, 3.214, 13.826], [0.924, 0.777, 17.625], [7.609, 7.156, 14.495], [7.678, 0.228, 14.905], [4.366, 0.046, 15.273], [4.016, 4.938, 11.872], [9.514, 4.762, 18.364], [6.926, 3.687, 14.392], [6.025, 3.813, 15.713]]}, "run_times": ["melt and quench of 2 cells with the learned potential PET-MAD, 64 runs (168 atoms): 2,691 to 5,800 s each on 4 vCPUs (AMD EPYC, Intel Xeon).", "r²SCAN relaxation, 128 runs (168 atoms): 142 to 1,393 s each on 16 vCPUs (AMD EPYC, Intel Xeon).", "HSE06 single point, 4 runs (168 atoms): 432 to 876 s each on 16 vCPUs (AMD EPYC, Intel Xeon)."]}